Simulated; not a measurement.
{"formula": "Sr2ZnAl4Si3", "space_group": "P-4m2", "property": "relaxed structure and formation energy", "method": {"name": "r²SCAN", "program": "dft", "known_error": "On alloys and other crystals with few anions or none in our tests, it missed measured formation enthalpies by 0.05 eV per atom and volumes by 1.5% on average. Its competing phases and elements may have used any of our builds. Put on one zero, their energies agreed within 0.13 meV per atom in nine of ten, but about one magnetic run in fifty ended in another state."}, "notes": ["A learned potential took the relaxation's first steps, and DFT finished it. No distortion of lower symmetry was looked for, except any that an order of spins or orbitals brings, so the crystal may be unstable against one.", "The hull is built from a list of measured and predicted phases of these elements, in the same method. Most of those were relaxed by a learned potential and then loosely by DFT, which in a few left the potential's cell as it was.", "The states at the Fermi level are averaged over about 0.1 eV.", "A label such as Al1 counts that element's sites, in the structure's order.", "The formation energy is relative to fcc Sr (ferromagnetic in r²SCAN, unlike the real metal; the moments lower that metal by about 8 meV per Sr atom), hcp Zn, fcc Al and diamond Si.", "Our list of phases has no other structure of this formula, so none was compared."], "values": {"formation_energy_eV_per_atom": -0.264, "energy_above_hull_meV_per_atom": 88, "cohesive_energy_eV_per_atom": 3.61, "band_gap_eV": 0.0, "states_at_fermi_level_per_eV_per_atom": 0.24, "unenhanced_sommerfeld_coefficient_mJ_per_K2_per_mol_of_atoms": 0.56, "density_g_per_cm3": 3.49, "volume_Å3_per_atom": 20.59, "magnetic_order": "none", "dimensions_of_bonding": 3, "is_polar": false, "nearest_neighbours_Å": {"Al–Si": 2.56, "Zn–Al": 2.58, "Sr–Zn": 3.32}, "neighbours": {"Sr": "2 Zn at 3.32 Å, 6 Si (2 at 3.32 and 4 at 3.46 Å) and 8 Al (4 at 3.39 and 4 at 3.47 Å) [1 more Si at 3.93 Å]", "Zn": "4 Al at 2.58 Å, 4 Si at 3.18 Å and 4 Sr at 3.32 Å", "Al1 and Al2": "4 Si at 2.59 Å, 4 Al at 3.18 Å and 4 Sr at 3.47 Å", "Al3": "3 Si (1 at 2.56 and 2 at 2.58 Å), 2 Zn at 2.58 Å and 4 Sr at 3.39 Å", "Si1": "4 Al at 2.58 Å, 4 Zn at 3.18 Å and 4 Sr at 3.32 Å", "Si2": "5 Al (1 at 2.56 and 4 at 2.59 Å) and 4 Sr at 3.46 Å [1 more Sr at 3.93 Å]"}, "lowest_mixture_of_other_formulas": [{"formula": "SrAl2Si2", "space_group": "P-3m1", "share_of_atoms": 0.5, "formation_energy_eV_per_atom": -0.357, "structure_is_from": "the Materials Project"}, {"formula": "SrZnAl2Si", "space_group": "I4mm", "share_of_atoms": 0.5, "formation_energy_eV_per_atom": -0.348, "structure_is_from": "our own calculations"}], "energy_above_that_mixture_meV_per_atom": 88}, "structure": {"cell": {"a": 4.492, "c": 10.201}, "sites": [["Sr", "2g", 0, 0.5, 0.2402], ["Zn", "1a", 0, 0, 0], ["Al", "1c", 0.5, 0.5, 0.5], ["Al", "1d", 0, 0, 0.5], ["Al", "2g", 0, 0.5, 0.8763], ["Si", "1b", 0.5, 0.5, 0], ["Si", "2g", 0, 0.5, 0.6257]], "relaxed_in": "r²SCAN", "before_relaxation": {"source": "a calculated one from the Alexandria database", "space_group": "P-4m2", "cell": {"a": 4.515, "c": 10.228}, "sites": [["Sr", "2g", 0, 0.5, 0.2422], ["Zn", "1a", 0, 0, 0], ["Al", "1c", 0.5, 0.5, 0.5], ["Al", "1d", 0, 0, 0.5], ["Al", "2g", 0, 0.5, 0.8741], ["Si", "1b", 0.5, 0.5, 0], ["Si", "2g", 0, 0.5, 0.624]]}}, "notes_on_the_results": {"notes": ["No moments survive from a start with parallel spins. The first, coarse run had moments, which died in the relaxation.", "Its electrons could fill whole bands, but these overlap the next by at least 1.18 eV."]}, "run_times": {"relaxation_and_ground_state": ["The learned potential PET-MAD, first guess at the structure, which DFT may not use (10 atoms): 11 s on 4 vCPUs (Intel Xeon).", "r²SCAN single point, 4 runs (10 atoms): from 10 s (192 k-points, light settings) to 19 s (432 k-points) on 4 vCPUs (AMD EPYC), summing to 57 s.", "r²SCAN relaxation, 2 runs (10 atoms, 196 k-points, spin-polarised, 5 steps): 10 to 11 s each on 16 vCPUs (AMD EPYC).", "r²SCAN single point with band energies (10 atoms, 216 k-points, bands at 121 k-points): 10 s on 16 vCPUs (AMD EPYC).", "Together these used 13 vCPU-minutes."]}}